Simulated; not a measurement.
{"formula": "ReSi", "space_group": "P2_13", "property": "relaxed structure and ground state", "method": {"name": "HSEsol", "program": "dft", "in_general": "The crystal is relaxed with density functional theory in a plane-wave PAW code, using HSEsol, a hybrid of PBEsol with a quarter of exact exchange at short range, with spin. DFT starts from a learned potential's guess (PET-MAD or PET-OMat) where that lies near the starting structure, and from the starting structure too where the guess goes far. A few collinear magnetic orders are tried wherever a moment survives, and the relaxation keeps the starting symmetry unless such an order lowers it. All this is at 0 K, for perfectly ordered crystals, without zero-point energy, spin–orbit coupling, a Hubbard U or long-range dispersion forces. Here r²SCAN relaxes each crystal first and searches its magnetic orders. HSEsol then relaxes it again on a coarser k-mesh, and its energy is corrected to the usual mesh by the change that r²SCAN shows between the two. In HSE06, where we tested it, that leaves an error of about 2 meV per atom in an insulator, and up to 20 in a metal. Where both functionals give a crystal no moments and a gap of over 0.15 eV, and r²SCAN shows that the coarser mesh displaces its structure, that is corrected in the same way.", "caveats": ["HSEsol keeps HSE06's screening length, which HSE06's authors chose partly by its agreement with 13 solids' measured band gaps."]}, "notes": ["HSEsol began from r²SCAN's result, and ran on a coarser k-mesh. Its energy is corrected to the usual mesh by the change that r²SCAN shows between the two, which in a metal leaves it uncertain by 5 to 20 meV per atom."], "values": {"volume_Å3_per_atom": 13.24, "density_g_per_cm3": 13.44, "formation_energy_eV_per_atom": -0.405, "band_gap_eV": 0.0, "magnetic_order": "none"}, "structure": {"cell": {"a": 4.731}, "sites": [["Re", "4a", 0.1156, 0.1156, 0.1156], ["Si", "4a", 0.4051, 0.4051, 0.4051]], "relaxed_in": "HSEsol", "starting_structure": "a measured one from the Crystallography Open Database", "before_relaxation": {"space_group": "P2_13", "cell": {"a": 4.775}, "sites": [["Re", "4a", 0.11, 0.11, 0.11], ["Si", "4a", 0.41, 0.41, 0.41]]}}, "measured": ["Measured at an unlisted temperature: a = 4.775 Å (McNees and Searcy, Journal of the American Chemical Society 77, 5290, 1955; COD 4124670). The relaxed volume is 2.7% smaller. In the measured cell, the relaxed fractional coordinates put every atom within 0.05 Å of its measured place."], "notes_on_the_results": {"notes": ["Relaxed ReSi: space group P2_13, 8 atoms in the primitive cell, 13.24 Å³ per atom, 13.44 g/cm³", "Neighbours: Re has 7 Si (1 at 2.37, 3 at 2.48 and 3 at 2.66 Å) and 6 Re at 2.90 Å. Si has 7 Re (1 at 2.37, 3 at 2.48 and 3 at 2.66 Å). The shortest Si–Si distance is 2.93 Å.", "Formation energy: −0.405 eV per atom, from hcp Re (space group P6_3/mmc) and Si (space group Fd-3m).", "Magnetism: no moments. No lower state with moments came from a search in r²SCAN, or from a start with high spins in HSEsol.", "r²SCAN had relaxed the crystal to 13.55 Å³ per atom.", "Band gap (HSEsol): none, so it is a metal."]}, "run_times": {"this_calculation": ["r²SCAN single point, 8 runs (8 atoms): from 4 s (108 k-points) to 9 s (432 k-points, spin-polarised, light settings) on 4 vCPUs (AMD EPYC), summing to 55 s.", "r²SCAN single point, 5 runs (spin-polarised, light settings): from 9 s (8 atoms, 432 k-points) to 24 s (16 atoms, 216 k-points) on 16 vCPUs, summing to 75 s.", "r²SCAN relaxation (8 atoms, 432 k-points, 4 steps): 8 s on 4 vCPUs (AMD EPYC).", "HSEsol single point, 3 runs (8 atoms, 108 k-points): from 10 s to 3.6 min (spin-polarised) on 16 vCPUs, summing to 4.2 min.", "HSEsol relaxation (8 atoms, 108 k-points, 6 steps): 44 s on 16 vCPUs (AMD EPYC).", "Together these used 1.7 vCPU-hours."]}}